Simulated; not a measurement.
{"formula": "YFeAl2", "space_group": "Cmcm", "property": "magnetocrystalline anisotropy and orbital moments", "method": {"name": "r²SCAN with spin–orbit coupling, in the projected form, by second variation, summed by tetrahedra", "program": "dft", "known_error": "On 20 ferromagnetic metals in our tests, given their measured structures and orders, it had the measured easy direction for 16 and the anisotropy constant within a factor of two for 10, but another order can reverse its sign. r²SCAN has no unique form for spins that can tilt. On 60 random magnets with small cells, in the DFT code but with smearing, older PAW data and coarser k-meshes, the spin–orbit part in its multicollinear form, which we trust less, differed from the projected form's by a median of 21%, and had the other sign for 6. In the projected form, second variation came within 10% of self-consistent runs for 56 of the 58 of those that had both."}, "notes": ["The anisotropy field is 2K/M, the magnetic hardness is √(K/μ₀M²), and the bound on the energy product is for a coercivity as large as that field.", "The anisotropy is for 0 K, and includes the dipolar energy. We haven't tested the orbital moments against measurements.", "The remaining notes are on the crystal's structure and ground state.", "r²SCAN puts the magnetic metals Cr, Fe and Co too low in energy beside many of their compounds, so one that has been made can seem unstable, most of all where that element is among its competing phases.", "r²SCAN can give a metal moments that are too large, or that the real one lacks, and can choose the wrong order."], "values": {"anisotropy_constant_MJ_per_m3": 0.48, "anisotropy_energy_meV_per_magnetic_atom": 0.22, "easy_axis": "b", "hard_axis": "c", "direction_is_clear_of_the_k_point_error": true, "anisotropy_field_T": 3.6, "magnetic_hardness_parameter": 2.31, "bound_on_the_energy_product_kJ_per_m3": 22, "spin_magnetisation_T": 0.33, "orbital_moments_μB": {"spins along b": {"Y": -0.007, "Fe": 0.067}, "spins along a": {"Y": -0.007, "Fe": 0.056}}}, "structure": {"cell": {"a": 4.086, "b": 10.35, "c": 6.977}, "sites": [["Y", "4c", 0, 0.0673, 0.25], ["Fe", "4c", 0, 0.7885, 0.25], ["Al", "8f", 0, 0.3498, 0.0559]], "relaxed_in": "r²SCAN", "starting_structure": "a calculated one from the Alexandria database"}, "ground_state": {"method": "r²SCAN", "program": "dft", "energy_above_hull_meV_per_atom": 105, "magnetic_order": "ferromagnetic"}, "notes_on_the_results": {"notes": ["Spin–orbit coupling is added to the collinear state by second variation. In r²SCAN the spin moments within atomic spheres are Y −0.09, Fe 2.36 μB.", "The easiest direction is b. Spins along a cost 0.220 meV per magnetic atom more, and along c, the hardest, 0.288. The barrier between the first two is K = 0.48 MJ/m³, to within about 0.02 from the k-points and how they are summed.", "In meV per magnetic atom, the energy along a less that along b is made of +0.215 from spin–orbit coupling in second variation with smearing, +0.016 from removing the smearing and −0.011 from the dipolar fields between the atoms (without a sample's shape). Half the change in each element's spin–orbit energy is Y +0.013, Fe +0.192, Al +0.008. That splits what two elements cause together equally between them, and would add up to the first part if second order were exact.", "Orbital moments are means over a site's atoms, projected on orthogonalised (Löwdin) atomic orbitals, in second variation, and positive where parallel to the atom's spin.", "The dipolar part is summed over the spin density of the run without spin–orbit coupling. It leaves out each atom's field on itself, taking an atom to be all the points that lie nearest to it.", "In its projected form, r²SCAN sees the spin density only along the direction that is being tested, so a tilt of the spins away from that direction has no exchange field.", "The finest k-mesh has 2,400 points. The directions' energies are summed on it by tetrahedra, which have no smearing but converge more slowly with the k-mesh. The density, the spin and orbital moments and the elements' shares have a Gaussian smearing of 0.1 eV. The PAW data and the cutoff, of 561 eV, are the defaults of the DFT code."]}, "run_times": {"this_property": ["r²SCAN single point (8 atoms, 300 k-points, spin-polarised): 37 s on 4 vCPUs (Intel Xeon).", "NumPy and SciPy, dipolar sum over the spin density: 5 s on 4 vCPUs (Intel Xeon).", "r²SCAN single point with force-theorem magnetic anisotropy, continued from the converged state (8 atoms, 300 k-points, 2,400-point k-mesh for the non-self-consistent bands, spin-polarised): 4.0 min on 4 vCPUs (Intel Xeon).", "Together these used 19 vCPU-minutes."]}}